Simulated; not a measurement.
{"formula": "Ni2TiSn", "space_group": "Fm-3m", "property": "optical response and colour of a metal", "method": {"name": "r²SCAN", "program": "dft", "known_error": "In our tests on 21 metals, its reflectance near 633 nm missed the measured one by 4 percentage points in the median, but by 19 to 28 in copper, TiN and AuAl₂, and in an earlier test by 38 in VN."}, "notes": ["The spectrum is that of independent particles, without local fields or spin–orbit coupling. The free electrons' damping isn't calculated, but taken as 0.1 eV. The transitions between bands are smeared by 0.1 eV, and their lifetimes, which would smooth peaks and dips, are left out.", "A reflectance is a flat surface's at normal incidence, and the colour is that of its mirror reflection in daylight. They and ε are means over polarisations. The film is free-standing and has that mean ε, and the sunlight is AM1.5G. The sphere is far smaller than the wavelength, and a value for a range is a mean over photon energy.", "The lowest plasmon is taken as the first energy at which ε₁ rises through zero with an ε₂ under 2, or under 5 if that zero is sharp. The strongest peak of energy loss can lie far higher. Over 8 eV ε₁ often grazes zero, so the plasmon can be many eV wide, and another zero could have counted. Its energy hasn't been tested against measurement."], "structure": {"cell": {"a": 6.067}, "sites": [["Ni", "8c", 0.25, 0.25, 0.25], ["Ti", "4a", 0, 0, 0], ["Sn", "4b", 0.5, 0.5, 0.5]], "relaxed_in": "r²SCAN", "starting_structure": "a measured one from the Crystallography Open Database"}, "values": {"unscreened_plasma_energy_of_free_electrons_eV": 3.76, "lowest_plasmon_eV": 15.4, "interband_onset_eV": null, "reflectance_percent": {"450 nm": 52, "550 nm": 44, "633 nm": 45, "650 nm": 45}, "permittivity_at_633_nm": {"ε1": 12, "ε2": 16}, "interband_ε2": {"0.5 eV": 21, "0.75 eV": 26, "1 eV": 28, "1.25 eV": 17, "1.5 eV": 9.7, "2 eV": 15, "3 eV": 28, "5 eV": 8.2}, "colour_CIELAB": {"L*": 73, "a*": 3, "b*": -7, "C*": 8}, "sunlight_absorbed_by_an_opaque_piece_percent": 51, "daylight_through_a_10_nm_film_percent": 26, "absorption_of_a_small_sphere_in_water_um2_per_um3": {"400 to 700 nm": 7.9, "700 to 1350 nm": 6.5}, "mean_interband_ε2_from_800_to_2500_nm": 21}, "ground_state": {"method": "r²SCAN", "program": "dft", "energy_above_hull_meV_per_atom": 56, "magnetic_order": "none"}, "notes_on_the_results": {"notes": ["The mean ε₁ first rises through zero at 0.66 eV, but with an ε₂ of 26 that is too damped to count as a plasmon. The lowest zero that is sharp, or has little loss, is the plasmon at 15.40 eV.", "Up to 8 eV, the mean ε₂ of the transitions between bands has 5 peaks, of which the lowest in energy and the most prominent are 30 at 0.9 eV, 30 at 3.1 eV, 19 at 3.9 eV and 9.7 at 6.9 eV. It is already over 1 at 0.3 eV, the lowest energy that is looked at, so no onset is given. A clear window, in which it stays under 1 just above the plasmon, is looked for only where the plasmon lies under 5 eV.", "Between 0.5 and 5 eV, a small sphere of it in water absorbs with its most prominent peak at 3.50 eV, where its cross-section for each volume is 28 μm² per μm³ and ε is −1.2 + 13i. By 5 eV that cross-section has risen further, to 65. The sphere's plasmon needs ε₁ near −3.5 and a small ε₂."]}, "run_times": {"this_property": ["r²SCAN single point with independent-particle optics (4 atoms, 1,024 k-points, 34 empty bands): 49 s on 4 vCPUs (AMD EPYC)."]}}